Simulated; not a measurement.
{"formula": "PuO2(SO4)", "space_group": "P2_1/c", "property": "electric field gradients and quadrupole couplings", "method": {"name": "r²SCAN+U (U = 1 eV on Pu)", "program": "dft", "known_error": "In our tests on 74 crystals, none a known magnet or with a U, 83 quadrupole couplings lay typically 10% from the measured ones, but small ones can be far off, and in four salts with nearly degenerate d orbitals Fe's Mössbauer splittings were mostly 1.6 to 3 times too large."}, "notes": ["The gradients are for atoms at rest. Vzz is the tensor's principal value of largest size. A coupling is the size of eQVzz/h, for the isotope's tabulated quadrupole moment Q (Stone, IAEA, INDC(NDS)-0833, 2021). A site's number counts its element's sites in the structure's order.", "Spin–orbit coupling is left out, which can move the gradients at and beside Pu. In our tests it moved some heavy elements' by next to nothing, and Bi's in Bi₂Se₃ by over half.", "The gradients are those of the magnetic state, whose order, uneven filling of the orbitals or slight distortion can give a site a gradient or an asymmetry that the structure's symmetry forbids. Where it makes a site's atoms differ, the largest is given. An NQR line leaves out the hyperfine field of that order, which would split it.", "The remaining notes are on the crystal's structure and ground state.", "r²SCAN+U can choose the wrong magnetic order, or give one to a crystal that really has none."], "caution": "The crystal's structure or ground state is in some doubt; see the notes after the results.", "values": {"sites": {"Pu": {"Vzz_1e21_V_per_m2": null}, "S": {"Vzz_1e21_V_per_m2": -0.8, "asymmetry": 0.6, "isotope": "33S", "quadrupole_coupling_size_MHz": 1.34, "highest_NQR_line_MHz": 0.708}, "O1": {"Vzz_1e21_V_per_m2": 3.34, "asymmetry": 0.08, "Vzz_axis": "towards a neighbouring Pu", "isotope": "17O", "quadrupole_coupling_size_MHz": 2.07, "highest_NQR_line_MHz": 0.62}, "O2": {"Vzz_1e21_V_per_m2": 13.6, "asymmetry": 0.04, "Vzz_axis": "towards a neighbouring S", "isotope": "17O", "quadrupole_coupling_size_MHz": 8.41, "highest_NQR_line_MHz": 2.52}, "O3": {"Vzz_1e21_V_per_m2": 2.99, "asymmetry": 0.14, "Vzz_axis": "towards a neighbouring Pu", "isotope": "17O", "quadrupole_coupling_size_MHz": 1.85, "highest_NQR_line_MHz": 0.553}, "O4": {"Vzz_1e21_V_per_m2": 13.7, "asymmetry": 0.06, "Vzz_axis": "towards a neighbouring S", "isotope": "17O", "quadrupole_coupling_size_MHz": 8.47, "highest_NQR_line_MHz": 2.54}, "O5": {"Vzz_1e21_V_per_m2": 13.8, "asymmetry": 0.1, "Vzz_axis": "towards a neighbouring S", "isotope": "17O", "quadrupole_coupling_size_MHz": 8.52, "highest_NQR_line_MHz": 2.55}, "O6": {"Vzz_1e21_V_per_m2": 13.9, "asymmetry": 0.1, "Vzz_axis": "towards a neighbouring S", "isotope": "17O", "quadrupole_coupling_size_MHz": 8.58, "highest_NQR_line_MHz": 2.57}}}, "structure": {"cell": {"a": 6.714, "b": 7.124, "c": 11.431, "beta": 106.39}, "sites": [["Pu", "4e", 0.1864, 0.208, 0.3286], ["S", "4e", 0.2747, 0.5527, 0.1086], ["O", "4e", 0.0683, 0.4678, 0.7268], ["O", "4e", 0.1254, 0.7021, 0.1145], ["O", "4e", 0.3045, 0.1214, 0.9311], ["O", "4e", 0.2183, 0.1244, 0.6586], ["O", "4e", 0.2674, -0.0238, 0.4794], ["O", "4e", 0.4851, 0.6088, 0.1792]], "relaxed_in": "r²SCAN+U (U = 1 eV on Pu)", "starting_structure": "a guess, made by putting other elements into another crystal's structure, and relaxing or resizing it with learned potentials"}, "ground_state": {"method": "r²SCAN+U", "program": "dft", "energy_above_hull_meV_per_atom": 0, "magnetic_order": "ferromagnetic", "kind_of_order_is_decided_in_this_method": false}, "notes_on_the_results": {"notes": ["In 10²¹ V/m², Vzz comes out as +139 (asymmetry 0.34) at Pu. That isn't given as a value, since the f shell may be partly filled, and this calculation can't be relied on for which of its orbitals are filled.", "By Löwdin's projections, O4's p orbital along the axis of Vzz holds 1.44 electrons, and the two across it 1.76 each on average; O5's p orbital along the axis of Vzz holds 1.43 electrons, and the two across it 1.76 each on average; O6's p orbital along the axis of Vzz holds 1.43 electrons, and the two across it 1.76 each on average. These counts move charge from anions to cations, so they compare only between sites with like neighbours, and to about 0.03 electron. In our tests such counts followed large changes of a gradient, but not always those of about 10%.", "The remaining notes are on the crystal's structure and ground state.", "The crystal's relaxation moved far from the starting structure.", "The ground state's moments on plutonium are the spins alone, without the orbital moments that spin–orbit coupling brings. The real moments on plutonium, and their order, may be quite different, or they may vanish.", "The magnetic order is undecided, since the lowest states are too close to rank with confidence.", "The gap depends on the order: in r²SCAN+U and on the same k-points, another state, with opposed spins and no net moment, has a gap that is 0.06 eV wider.", "The electrons with a U may settle in several states, and this is the lowest that a search found in this cell."]}, "run_times": {"this_property": ["r²SCAN+U single point with electric field gradients (32 atoms, 72 k-points, spin-polarised): 2.2 min on 16 vCPUs (Intel Xeon).", "r²SCAN+U single point (32 atoms, 72 k-points, spin-polarised): 2.1 min on 16 vCPUs (Intel Xeon).", "Together these used 69 vCPU-minutes."]}}